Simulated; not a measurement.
{"formula": "ZrVSn", "space_group": "P4/nmm", "property": "electric field gradients and quadrupole couplings", "method": {"name": "r²SCAN", "program": "dft", "known_error": "In our tests on 74 crystals, none a known magnet or with a U, 83 quadrupole couplings lay typically 10% from the measured ones, but small ones can be far off, and in four salts with nearly degenerate d orbitals Fe's Mössbauer splittings were mostly 1.6 to 3 times too large."}, "notes": ["The gradients are for atoms at rest. Vzz is the tensor's principal value of largest size. A coupling is the size of eQVzz/h, for the isotope's tabulated quadrupole moment Q (Stone, IAEA, INDC(NDS)-0833, 2021).", "Spin–orbit coupling is left out, which can move the gradients at and beside Sn. In our tests it moved some heavy elements' by next to nothing, and Bi's in Bi₂Se₃ by over half.", "The gradients are those of the magnetic state, whose order, uneven filling of the orbitals or slight distortion can give a site a gradient or an asymmetry that the structure's symmetry forbids. Where it makes a site's atoms differ, the largest is given. An NQR line leaves out the hyperfine field of that order, which would split it.", "The remaining notes are on the crystal's structure and ground state.", "r²SCAN's large moments on V made several metals' volumes over 5% too large in our tests."], "caution": "Some of these results are doubtful; see the notes after them.", "structure": {"origin_choice": 2, "cell": {"a": 3.936, "c": 7.749}, "sites": [["Zr", "2c", 0.25, 0.25, 0.3652], ["V", "2a", 0.75, 0.25, 0], ["Sn", "2c", 0.25, 0.25, 0.7473]], "relaxed_in": "r²SCAN", "starting_structure": "a calculated one from the Alexandria database"}, "values": {"sites": {"Zr": {"Vzz_1e21_V_per_m2": -2.24, "asymmetry": 0.0, "isotope": "91Zr", "quadrupole_coupling_size_MHz": 9.53, "highest_NQR_line_MHz": 2.86}, "V": {"Vzz_1e21_V_per_m2": -0.95, "asymmetry": 0.0, "Vzz_axis": "along c", "isotope": "51V", "quadrupole_coupling_size_MHz": 1.19, "highest_NQR_line_MHz": 0.255}, "Sn": {"Vzz_1e21_V_per_m2": -1.84, "asymmetry": 0.0}}}, "ground_state": {"method": "r²SCAN", "program": "dft", "energy_above_hull_meV_per_atom": 64, "magnetic_order": "antiferromagnetic"}, "notes_on_the_results": {"notes": ["By Löwdin's projections, V's d orbitals hold 3.94 electrons, and dxy + dx²−y² − (dxz + dyz)/2 − dz² is −0.04, with z along the axis of Vzz. These counts move charge from anions to cations, so they compare only between sites with like neighbours, and to about 0.03 electron. A positive imbalance makes Vzz more positive, but uneven p orbitals, which aren't counted, often outweigh it.", "At Zr and Sn, a coarser mesh of k-points may change the gradient by up to a quarter, or by 0.04 × 10²¹ V/m² where it is small.", "The remaining notes are on the crystal's structure and ground state.", "Another structure of this formula, one built by analogy with a form of ZrVGe, in space group I4/mmm, lies 11 meV per atom below the crystal.", "Only some starts reach its moments, and DFT often gives such a metal moments that the real one lacks, so this one's may not be real."]}, "run_times": {"this_property": ["r²SCAN single point with electric field gradients, 2 runs (12 atoms, spin-polarised): 23 s (392 k-points) and 35 s (768 k-points) on 16 vCPUs (Intel Xeon).", "r²SCAN single point (12 atoms, 392 k-points, spin-polarised): 31 s on 16 vCPUs (Intel Xeon).", "Together these used 24 vCPU-minutes."]}}